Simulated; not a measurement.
{"material": "amorphous SiO₂/largely crystalline HfO₂ with an oxide layer of 50% Tm and 50% Y", "family": "dipole layers between amorphous silica and largely crystalline hafnia", "design": {"dopant": "Y", "codopant": "Tm", "share": 50}, "added_cations_1e14_per_cm2": {"Tm": 3.63, "Y": 3.63}, "method": "Learned potentials made this structure. NEP89 quenched the two films, and PET-MAD relaxed them, and then, with every mass set to 25 u, melted the middle of the stack at 5000 K, held it at 3200 K for 4.5 ps, cooled it to 1400 K in 9 ps and then to 100 K, and relaxed it. r²SCAN in our DFT code at 500 eV (PAW, Γ point, dipole correction) then relaxed it for up to 12 steps, towards 0.12 eV/Å. Atoms tagged 0 stayed where the potentials put them, and those tagged 2 moved as one body. The undoped stacks' and crystalline oxides' values were calculated beforehand in our DFT code, with the same PAW files. A threshold shift is the vacuum step of a blank, which is the same stack with a layer of HfO₂, less this stack's. The learned potential is poor for open 4f shells, so it melted Lu in place of Tm, and only the DFT relaxation tells the two apart. There Tm is trivalent, with its 4f electrons held in the core, so their levels are left out of the gap.", "check_against_measurements": "This method missed its check: for six elements, differences between mean shifts were 0.32 V off, where 0.25 was allowed and predicting no change gives 0.44. That supports a large change's direction, and not its size. The other quantities are unchecked. No measured shift was compared for Tm. Measured with Y alone, in other stacks: −0.14 V for 0.1 nm of its oxide, and −0.22 V for 0.7 nm (Zheng et al., IEEE Transactions on Electron Devices, 2022).", "limits": "There is no silicon channel, gate metal or fixed charge, and the layer was put at the interface by hand. The potentials have no explicit long-range electrostatics. PET-MAD's energies favour large dipoles more than r²SCAN's do, so it probably exaggerates differences between layers. The slab's free faces can set its gap. The melt's height is fixed by an assumed volume for each oxide, which the added thickness mostly repeats.", "note": "This is one small glass. Its step scatters from glass to glass by 0.6 to 1.2 V, depending on the layer, so only the mean of many is a prediction. A state's shares are as our DFT code divides it among the atoms, and another division would give other shares.", "caution": "Some of these results are doubtful; see the notes after them.", "zero_of_the_shifts": "The blank only adds HfO₂ to HfO₂, which should shift nothing, yet its vacuum step lies 0.26 ± 0.05 V from that of the stack with no layer, for an unknown cause. So the zero of these shifts is unsure by about that much, and those from the blank were mostly more negative than the measured ones.", "threshold_shift_of_all_cells_V": {"mean": -0.305, "standard_error": 0.077, "cells": 127, "mean_from_the_stack_with_no_layer": -0.043}, "r2SCAN": {"vacuum_step_hafnia_less_silica_eV": -1.085, "slab_gap_eV": 4.381, "highest_filled_state_shares": {"O": 0.95, "Si": 0.0, "Hf": 0.04, "Tm": 0.0, "Y": 0.0}, "lowest_empty_state_shares": {"O": 0.39, "Si": 0.0, "Hf": 0.58, "Tm": 0.0, "Y": 0.02}, "threshold_shift_V": -0.46, "largest_force_left_eV_per_angstrom": 0.089, "dopants": {"Tm": {"effective_coordination_number": 4.92, "oxygen_bond_angstrom": 2.186, "share_of_its_oxygens_on_Si": 0.57, "share_of_its_oxygens_on_Hf": 0.62}, "Y": {"effective_coordination_number": 4.88, "oxygen_bond_angstrom": 2.229, "share_of_its_oxygens_on_Si": 0.5, "share_of_its_oxygens_on_Hf": 0.5}}, "Si_O_Si_bridges": 40, "oxygens_on_one_Si": 16, "O_O_bonds": 0}, "structure_from_the_learned_potentials": {"cell_angstrom": [10.5, 10.5, 29.0], "elements": "O Si Si Si O O O Si O O O O O O O Si O O Si Si O O Si O O Si O O Si O Si O Si O Si O O O Si O O O O O Si Si O O O Si O O O O Si O O Si O O O O O Si O Si O Si Si Si O O O O O Hf O Hf O O Hf Hf Hf Hf Hf O O O Hf O O O O Hf O Hf O O O O O O O O O O O O O Hf O Hf Hf O Hf Hf O O O O Hf Hf O O O Hf O O Hf O Hf Hf Hf O O O Hf O O O O Hf O O Tm O O O Y Tm O Tm Y O Y Tm O O Y O O O O O", "tags": "11101010011010101100010010001110100001111110111101101010100001010011101011112111111121212122222122121222122212212221111121112221112222112212212111111111111111111111", "positions_angstrom": [[2.994, 5.454, 18.007], [7.25, 9.071, 10.325], [4.045, 1.19, 12.417], [6.634, 8.382, 7.379], [4.869, 10.361, 12.671], [3.826, 2.789, 8.694], [7.727, 0.105, 10.766], [9.465, 2.589, 8.147], [0.504, 2.255, 7.683], [8.866, 5.477, 15.675], [10.288, 6.402, 10.905], [0.215, 10.23, 7.64], [2.655, 4.274, 15.603], [9.564, 5.928, 5.959], [6.142, 8.545, 11.353], [0.152, 10.073, 6.005], [2.143, 9.25, 11.894], [6.772, 2.552, 10.116], [8.408, 1.641, 5.71], [4.251, 2.934, 7.154], [5.741, 6.997, 7.381], [4.453, 7.949, 13.45], [5.97, 5.375, 7.302], [7.142, 5.053, 6.238], [7.108, 4.761, 11.395], [5.689, 0.572, 5.972], [8.088, 7.968, 6.836], [10.138, 7.206, 8.27], [1.035, 9.974, 11.004], [1.359, 6.145, 13.026], [6.228, 4.097, 10.2], [8.391, 1.663, 7.345], [3.553, 3.034, 10.269], [6.766, 9.087, 8.821], [2.854, 0.858, 6.018], [1.548, 0.157, 5.346], [4.211, 0.313, 5.302], [1.364, 0.69, 9.88], [7.728, 4.712, 12.877], [4.82, 2.258, 13.443], [4.684, 4.172, 10.652], [10.457, 0.245, 11.948], [2.097, 3.359, 10.817], [4.683, 4.481, 6.855], [9.965, 7.59, 9.845], [2.715, 5.65, 16.406], [8.493, 8.059, 10.349], [9.321, 2.198, 9.718], [3.076, 2.492, 6.093], [6.172, 2.298, 14.367], [9.4, 4.749, 12.725], [6.43, 4.784, 8.738], [9.6, 7.207, 13.539], [9.149, 4.119, 7.75], [8.494, 6.708, 14.639], [2.651, 0.53, 7.628], [0.666, 2.893, 14.221], [9.586, 7.378, 6.736], [9.504, 0.503, 5.311], [8.792, 3.213, 5.311], [6.974, 1.133, 5.121], [4.145, 1.639, 10.896], [6.045, 9.573, 6.466], [5.568, 8.905, 12.849], [5.433, 1.809, 7.009], [8.686, 4.574, 6.256], [0.42, 8.837, 10.047], [8.05, 1.742, 10.665], [10.358, 6.128, 12.514], [1.196, 0.878, 8.262], [8.566, 2.076, 12.146], [10.424, 8.464, 5.839], [7.183, 5.413, 18.222], [3.613, 6.878, 15.806], [8.428, 0.094, 16.872], [7.06, 9.59, 15.88], [10.231, 1.418, 22.064], [1.292, 6.659, 18.602], [4.974, 8.555, 20.161], [8.498, 8.025, 20.025], [3.343, 4.19, 19.71], [10.433, 4.067, 19.747], [10.212, 9.562, 19.752], [6.831, 9.288, 19.682], [6.731, 5.197, 23.452], [1.52, 2.727, 20.262], [4.982, 9.149, 23.817], [4.932, 5.343, 19.91], [4.983, 7.781, 22.346], [1.587, 5.301, 20.076], [3.227, 3.946, 21.866], [6.731, 6.665, 22.058], [10.234, 3.946, 21.869], [10.231, 5.195, 23.455], [3.229, 1.417, 22.061], [8.274, 1.526, 18.401], [4.978, 3.9, 23.817], [1.484, 9.146, 23.818], [10.298, 0.673, 18.314], [10.23, 6.665, 22.062], [1.529, 0.057, 19.994], [1.483, 3.899, 23.829], [1.48, 1.088, 23.879], [8.481, 1.092, 23.878], [5.556, 2.739, 15.806], [8.477, 6.344, 23.876], [6.738, 3.944, 21.869], [4.982, 1.09, 23.871], [3.367, 0.027, 18.187], [4.982, 2.531, 22.345], [6.738, 9.194, 21.863], [1.695, 1.549, 18.523], [1.48, 7.78, 22.343], [1.48, 6.342, 23.876], [8.482, 7.782, 22.344], [0.078, 10.1, 16.413], [1.487, 1.103, 16.433], [10.397, 8.515, 17.91], [8.112, 7.818, 15.734], [1.375, 8.02, 20.21], [10.231, 10.442, 23.449], [3.084, 9.231, 19.761], [9.954, 5.752, 18.738], [3.284, 2.779, 18.179], [3.233, 6.666, 22.062], [6.733, 10.446, 23.448], [10.233, 9.195, 21.862], [8.586, 3.031, 20.011], [6.491, 4.188, 19.768], [8.519, 0.107, 19.985], [1.48, 2.533, 22.353], [8.483, 2.535, 22.35], [3.23, 10.442, 23.448], [8.486, 3.9, 23.827], [8.795, 2.887, 16.81], [2.816, 8.04, 18.151], [3.23, 5.194, 23.453], [6.735, 1.416, 22.058], [6.828, 8.54, 17.788], [4.983, 6.342, 23.879], [8.484, 9.149, 23.819], [3.525, 8.801, 16.478], [3.23, 9.194, 21.861], [5.093, 10.058, 16.109], [7.197, 4.134, 16.509], [9.705, 10.029, 14.716], [0.593, 3.289, 18.033], [7.13, 3.583, 13.923], [4.962, 1.533, 17.68], [2.375, 7.955, 13.489], [1.13, 6.127, 16.534], [8.438, 7.081, 17.9], [0.578, 2.431, 12.094], [7.318, 6.073, 13.692], [2.587, 2.27, 14.908], [8.579, 0.071, 13.113], [6.924, 9.088, 13.761], [7.093, 0.995, 14.509], [0.06, 4.044, 16.023], [4.967, 2.798, 20.237], [6.625, 2.915, 18.189], [6.459, 0.505, 18.752], [2.522, 1.339, 12.937], [1.914, 9.112, 15.43]]}, "structure_after_r2SCAN": {"cell_angstrom": [10.5, 10.5, 29.0], "elements": "O Si Si Si O O O Si O O O O O O O Si O O Si Si O O Si O O Si O O Si O Si O Si O Si O O O Si O O O O O Si Si O O O Si O O O O Si O O Si O O O O O Si O Si O Si Si Si O O O O O Hf O Hf O O Hf Hf Hf Hf Hf O O O Hf O O O O Hf O Hf O O O O O O O O O O O O O Hf O Hf Hf O Hf Hf O O O O Hf Hf O O O Hf O O Hf O Hf Hf Hf O O O Hf O O O O Hf O O Tm O O O Y Tm O Tm Y O Y Tm O O Y O O O O O", "tags": "11101010011010101100010010001110100001111110111101101010100001010011101011112111111121212122222122121222122212212221111121112221112222112212212111111111111111111111", "positions_angstrom": [[3.259, 5.808, 17.887], [7.354, 9.159, 10.288], [4.211, 1.266, 12.402], [6.634, 8.382, 7.379], [5.093, 10.473, 12.62], [3.826, 2.789, 8.694], [7.767, 0.206, 10.726], [9.465, 2.589, 8.147], [0.504, 2.255, 7.683], [9.138, 5.723, 15.539], [10.403, 6.484, 10.863], [0.215, 10.23, 7.64], [2.84, 4.634, 15.491], [9.564, 5.928, 5.959], [6.32, 8.578, 11.356], [0.152, 10.073, 6.005], [2.342, 9.346, 11.886], [6.842, 2.668, 10.233], [8.408, 1.641, 5.71], [4.251, 2.934, 7.154], [5.741, 6.997, 7.381], [4.621, 8.068, 13.402], [5.97, 5.375, 7.302], [7.142, 5.053, 6.238], [7.152, 4.97, 11.376], [5.689, 0.572, 5.972], [8.088, 7.968, 6.836], [10.138, 7.206, 8.27], [1.2, 9.988, 10.98], [1.438, 6.314, 13.058], [6.271, 4.199, 10.24], [8.391, 1.663, 7.345], [3.614, 3.083, 10.263], [6.766, 9.087, 8.821], [2.854, 0.858, 6.018], [1.548, 0.157, 5.346], [4.211, 0.313, 5.302], [1.422, 0.741, 9.873], [7.824, 4.94, 12.839], [5.015, 2.379, 13.37], [4.72, 4.238, 10.663], [10.597, 0.208, 11.931], [2.162, 3.41, 10.813], [4.683, 4.481, 6.855], [10.106, 7.677, 9.815], [2.885, 5.998, 16.315], [8.688, 8.276, 10.317], [9.364, 2.228, 9.71], [3.076, 2.492, 6.093], [6.364, 2.468, 14.302], [9.477, 4.948, 12.696], [6.43, 4.784, 8.738], [9.676, 7.456, 13.387], [9.149, 4.119, 7.75], [8.651, 6.952, 14.566], [2.651, 0.53, 7.628], [0.916, 3.148, 14.097], [9.586, 7.378, 6.736], [9.504, 0.503, 5.311], [8.792, 3.213, 5.311], [6.974, 1.133, 5.121], [4.23, 1.696, 10.875], [6.045, 9.573, 6.466], [5.75, 9.006, 12.829], [5.433, 1.809, 7.009], [8.686, 4.574, 6.256], [0.687, 8.826, 9.986], [8.125, 1.826, 10.697], [10.465, 6.29, 12.475], [1.196, 0.878, 8.262], [8.732, 2.12, 12.148], [10.424, 8.464, 5.839], [7.517, 5.739, 18.101], [3.688, 7.274, 15.686], [8.676, 0.433, 16.867], [7.34, 9.868, 15.861], [10.553, 1.882, 21.99], [1.594, 7.054, 18.553], [5.279, 8.986, 20.105], [8.825, 8.447, 19.971], [3.658, 4.593, 19.62], [10.731, 4.485, 19.688], [10.517, 9.98, 19.687], [7.146, 9.688, 19.629], [7.053, 5.66, 23.378], [1.831, 3.156, 20.182], [5.304, 9.612, 23.742], [5.254, 5.735, 19.764], [5.305, 8.244, 22.272], [1.919, 5.716, 20.005], [3.549, 4.41, 21.792], [7.053, 7.128, 21.984], [10.556, 4.41, 21.795], [10.553, 5.659, 23.381], [3.551, 1.881, 21.987], [8.55, 1.899, 18.332], [5.3, 4.363, 23.743], [1.806, 9.609, 23.744], [10.58, 1.062, 18.247], [10.552, 7.129, 21.988], [1.84, 0.484, 19.914], [1.805, 4.362, 23.755], [1.802, 1.552, 23.805], [8.803, 1.556, 23.804], [5.75, 2.971, 15.72], [8.799, 6.807, 23.802], [7.06, 4.408, 21.795], [5.304, 1.554, 23.797], [3.598, 0.375, 18.036], [5.304, 2.994, 22.271], [7.06, 9.658, 21.789], [1.958, 1.971, 18.44], [1.802, 8.244, 22.269], [1.802, 6.806, 23.802], [8.804, 8.246, 22.27], [0.319, 10.48, 16.361], [1.703, 1.551, 16.342], [10.704, 8.914, 17.839], [8.301, 8.035, 15.697], [1.685, 8.451, 20.137], [10.553, 10.906, 23.375], [3.385, 9.642, 19.684], [10.245, 6.194, 18.784], [3.579, 3.153, 18.108], [3.555, 7.13, 21.988], [7.055, 10.909, 23.374], [10.555, 9.658, 21.788], [8.881, 3.451, 19.941], [6.811, 4.566, 19.667], [8.823, 0.522, 19.929], [1.802, 2.997, 22.278], [8.805, 2.998, 22.276], [3.552, 10.905, 23.374], [8.808, 4.364, 23.753], [9.055, 3.179, 16.688], [3.186, 8.369, 18.132], [3.552, 5.658, 23.379], [7.057, 1.88, 21.984], [7.132, 8.891, 17.762], [5.305, 6.806, 23.805], [8.806, 9.612, 23.745], [3.743, 9.195, 16.446], [3.552, 9.657, 21.787], [5.368, 10.322, 16.051], [7.453, 4.43, 16.382], [9.798, 10.206, 14.746], [0.83, 3.689, 17.968], [7.282, 3.765, 13.84], [5.231, 1.875, 17.627], [2.547, 8.097, 13.563], [1.309, 6.457, 16.502], [8.739, 7.435, 17.859], [0.723, 2.443, 12.083], [7.42, 6.274, 13.707], [2.864, 2.607, 14.8], [8.734, 0.106, 13.059], [7.094, 9.219, 13.745], [7.295, 1.178, 14.461], [0.322, 4.304, 15.896], [5.28, 3.204, 20.158], [6.9, 3.272, 18.093], [6.738, 0.878, 18.699], [2.71, 1.414, 12.974], [2.105, 9.512, 15.427]]}, "notes_on_the_results": {"known_limit": "Where our DFT code holds a lanthanide's 4f shell in the core, it uses pslibrary's PAW files with an added f projector. That projector was set by agreement with VASP, so a repeat in VASP isn't wholly independent. "}, "run_times": ["melt and quench of 2 cells with the learned potential PET-MAD, 64 runs (164 atoms): 2,358 to 5,002 s each on 4 vCPUs (AMD EPYC, Intel Xeon).", "r²SCAN relaxation in our DFT code, 128 runs (164 atoms): 153 to 1,364 s each on 16 vCPUs (AMD EPYC, Intel Xeon).", "HSE06 single point in our DFT code, 4 runs (164 atoms): 832 to 1,126 s each on 16 vCPUs (AMD EPYC, Intel Xeon)."]}